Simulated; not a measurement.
{"formula": "C2H7CoO8P", "space_group": "P2_1/c", "property": "magnetic ground state among collinear orders", "method": {"name": "r²SCAN+U+rVV10 (U = 2.3 eV on Co)", "program": "dft", "known_error": "On oxides and halides with a U in our tests, it told rightly whether a magnet has a net moment or is an antiferromagnet in 158 of 184, missed measured ordered moments by 0.3 μB on average, and gave an order to 10 of 11 that really have none. Its competing phases and elements may have used any of our builds. Put on one zero, their energies agreed within 0.13 meV per atom in nine of ten, but about one magnetic run in fifty ended in another state."}, "notes": ["The moments are spins alone, and a site's is that within a sphere whose radius is about 0.4 of its atom's shortest bond.", "In our tests on oxides, the gap in r²SCAN with a U missed measured ones by 0.5 eV on average, and was about as often too wide as too narrow."], "caution": "Some of these results are doubtful; see the notes after them.", "structure": {"cell": {"a": 5.627, "b": 15.273, "c": 7.739, "beta": 108.85}, "sites": [["Co", "4e", 0.2275, 0.1341, 0.4779], ["H", "4e", 0.0083, 0.7237, 0.7522], ["H", "4e", 0.0384, 0.5696, 0.8269], ["H", "4e", 0.2193, 0.6306, 0.9758], ["H", "4e", 0.2167, 0.699, 0.4945], ["H", "4e", 0.2696, 0.0704, 0.9973], ["H", "4e", 0.4577, 0.5195, 0.1435], ["H", "4e", 0.4545, 0.5574, 0.7179], ["C", "4e", 0.1395, 0.5751, 0.3589], ["C", "4e", 0.2094, 0.671, 0.3627], ["P", "4e", 0.4787, 0.1824, 0.166], ["O", "4e", 0.024, 0.0453, 0.2823], ["O", "4e", 0.0335, 0.7162, 0.2141], ["O", "4e", 0.0489, 0.6274, 0.8861], ["O", "4e", 0.2593, 0.5304, 0.4946], ["O", "4e", 0.2774, 0.1371, 0.0018], ["O", "4e", 0.4227, 0.2219, 0.6662], ["O", "4e", 0.4488, 0.044, 0.6552], ["O", "4e", 0.5028, 0.1356, 0.3458]], "relaxed_in": "r²SCAN+U+rVV10 (U = 2.3 eV on Co)", "starting_structure": "a measured one from the Crystallography Open Database"}, "values": {"magnetic_order": "antiferromagnetic", "kind_of_order_is_decided_in_this_method": false, "net_moment_μB_per_formula_unit": 0.0, "site_moments_μB": {"Co": [2.62, -2.62]}, "list_of_orders": [{"order": "spins opposed in all of the Co–Co pairs at 4.90 Å, none at 5.06 Å and all at 5.24 Å", "energy_meV_per_magnetic_atom": -0.3}, {"order": "the ground state's order (spins opposed in none of the Co–Co pairs at 4.90 Å, none at 5.06 Å and all at 5.24 Å)", "energy_meV_per_magnetic_atom": -0.2}, {"order": "spins opposed in all of the Co–Co pairs at 4.90 Å, all at 5.06 Å and all at 5.24 Å", "energy_meV_per_magnetic_atom": -0.2}, {"order": "spins opposed in all of the Co–Co pairs at 4.90 Å, all at 5.06 Å and half at 5.24 Å", "energy_meV_per_magnetic_atom": -0.2}, {"order": "parallel spins", "energy_meV_per_magnetic_atom": 0}]}, "ground_state": {"method": "r²SCAN+U+rVV10", "program": "dft", "energy_above_hull_meV_per_atom": 90}, "notes_on_the_results": {"notes": ["By their coarse meshes of k-points, the list's energies can be several meV off.", "The lowest orders that were compared lie within 1 meV per magnetic atom of each other, so in this method the crystal would order only below about 10 K, if at all, unless other pairs of spins couple more strongly.", "The magnetic order is undecided, since the lowest states are too close to rank with confidence. One of them has a net moment of 1.5 μB per formula unit, and the values are for another. Spins are parallel out to 5.06 Å, and opposed in all of the Co–Co pairs at 5.24 Å and in none at 5.63 Å. The spins form alternating (001) layers, 3.7 Å apart.", "This is the lowest state found from 14 collinear starts. The list's distances and energies, per Co, are from rougher runs with fewer k-points, on the structure relaxed from parallel spins. With the full k-points, and relaxed only where that promised a gain, this state lies 0.2 meV per Co below parallel spins. Relaxing this order promised next to no gain, so its structure is the one to which the parallel start relaxed. The gap depends on the order: in r²SCAN+U+rVV10 and on the same k-points, another state, with a net moment of 1.5 μB per formula unit, has a gap that is 0.08 eV narrower. In the rougher runs, an opposed order at −0.3 meV per Co has a gap in r²SCAN+U+rVV10 that is 0.15 eV wider than parallel spins'. The list leaves out further states, from −0.2 up.", "The electrons with a U may settle in several states, and this is the lowest that a search found in this cell."]}}